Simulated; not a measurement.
{"formula": "C11H18Cl3N2NbO2", "space_group": "P-1", "property": "Bader charges", "method": {"name": "r²SCAN+rVV10, with Bader's analysis of the density", "program": "our DFT code", "known_error": "In our tests on over 100 crystals, our DFT code's and VASP's mean charges of an element differed by 0.01 e in the median, and by about 0.3 e at most, in perchlorates, where our DFT code's match a calculation with all the electrons."}, "notes": ["Sites are numbered by element in the order of the structure's list, and are given only where an element's atoms differ by 0.05 e or more.", "A Bader charge is not an oxidation state: in a salt it's usually smaller, and in an alloy it also counts how the atoms share the space.", "Our own script averages the atoms' charges, and gives any maximum of the density on a bond between two like atoms of a non-metal or metalloid to those atoms."], "caution": "The crystal's structure or ground state is in some doubt; see the notes after the results.", "structure": {"cell": {"a": 7.463, "b": 10.378, "c": 11.17, "alpha": 65.11, "beta": 80.12, "gamma": 84.08}, "sites": [["N", "2i", 0.0749, 0.2308, 0.4193], ["N", "2i", 0.1612, 0.2159, 0.3129], ["H", "2i", 0.0355, 0.9444, 0.4094], ["H", "2i", 0.0647, 0.4711, 0.2004], ["H", "2i", 0.1232, 0.1533, 0.6178], ["H", "2i", 0.1278, 0.3157, 0.8166], ["H", "2i", 0.1617, 0.7392, 0.3864], ["H", "2i", 0.2012, 0.0423, 0.5329], ["H", "2i", 0.1803, 0.6917, 0.8568], ["H", "2i", 0.1791, 0.7899, 0.0288], ["H", "2i", 0.2494, 0.8721, 0.7846], ["H", "2i", 0.329, 0.637, 0.0524], ["H", "2i", 0.343, 0.3143, 0.6205], ["H", "2i", 0.3564, 0.5289, 0.4059], ["H", "2i", 0.3542, 0.6155, 0.7019], ["H", "2i", 0.3598, 0.8484, 0.1522], ["H", "2i", 0.3949, 0.8006, 0.6007], ["H", "2i", 0.406, 0.1172, 0.9104], ["H", "2i", 0.4179, 0.3244, 0.3619], ["H", "2i", 0.4787, 0.2964, 0.8356], ["Nb", "2i", 0.3072, 0.186, 0.1828], ["C", "2i", 0.0255, 0.5274, 0.7131], ["C", "2i", 0.0338, 0.6477, 0.5917], ["C", "2i", 0.0906, 0.1131, 0.5485], ["C", "2i", 0.1351, 0.4081, 0.722], ["C", "2i", 0.1528, 0.6467, 0.4805], ["C", "2i", 0.2554, 0.407, 0.6124], ["C", "2i", 0.2627, 0.5271, 0.4922], ["C", "2i", 0.2832, 0.7628, 0.8504], ["C", "2i", 0.3024, 0.7482, 0.9869], ["C", "2i", 0.4453, 0.702, 0.6752], ["C", "2i", 0.4839, 0.8143, 0.1048], ["O", "2i", 0.4546, 0.8297, 0.9752], ["O", "2i", 0.4575, 0.7215, 0.794], ["Cl", "2i", 0.1147, 0.0617, 0.1178], ["Cl", "2i", 0.2574, 0.4091, 0.0028], ["Cl", "2i", 0.4461, 0.9663, 0.3286]], "relaxed_in": "r²SCAN+rVV10", "starting_structure": "a measured one from the Crystallography Open Database"}, "values": {"mean_charges_e": {"N": -0.74, "H": 0.07, "Nb": 2.36, "C": 0.2, "O": -1.14, "Cl": -0.64}, "charges_of_unlike_sites_e": {"N1": -0.79, "N2": -0.69, "H1": 0.06, "H2": 0.08, "H3": 0.06, "H4": 0.06, "H5": 0.06, "H6": 0.07, "H7": 0.09, "H8": 0.08, "H9": 0.08, "H10": 0.07, "H11": 0.05, "H12": 0.04, "H13": 0.08, "H14": 0.07, "H15": 0.07, "H16": 0.08, "H17": 0.07, "H18": 0.05, "C1": -0.04, "C2": 0.36, "C3": 0.31, "C4": -0.04, "C5": -0.02, "C6": -0.05, "C7": -0.03, "C8": 0.41, "C9": 0.45, "C10": 0.4, "C11": 0.4}, "mean_basin_volumes_Å3": {"N": 12.2, "H": 6.4, "Nb": 11.3, "C": 9.8, "O": 11.1, "Cl": 31.8}}, "ground_state": {"method": "r²SCAN+rVV10", "program": "our DFT code", "energy_above_hull_meV_per_atom": 244, "magnetic_order": "none"}, "notes_on_the_results": {"notes": ["The basins leave out 2% of the cell, where the density is under 0.001 electrons per bohr³.", "The remaining notes are on the crystal's structure and ground state.", "In our tests on crystals of molecules, so narrow a gap in r²SCAN+rVV10 was typically 25 to 40% narrower than HSE06's."]}, "run_times": {"this_property": ["Our DFT code, r²SCAN+rVV10 single point with Bader charges (74 atoms, 60 k-points): 32 s on 16 vCPUs (AMD EPYC)."]}}